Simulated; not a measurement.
{"material": "amorphous Al₀.₅Ge₀.₅O₁.₂₇N₀.₃₂ on GaN", "family": "amorphous insulators on GaN and silicon carbide", "design": {"channel": "GaN", "host": "Al", "guest": "Ge", "share": 0.5, "nitrogen": 0.2}, "what": "one periodic stack of amorphous Al₀.₅Ge₀.₅O₁.₂₇N₀.₃₂ and GaN(0001), with two interfaces", "formula": "Al25Ga120Ge25H18N137O71", "method": "Quenched from the melt with the learned potential PET-MAD, and partly relaxed in r²SCAN with the channel's inner planes held. The barriers use this stack's line-up, HSE06 edges for the channel, and dielectric-dependent PBE0 edges for the vibrating glass. The channel is two mirrored halves, whose backs are capped with hydrogen and face each other across a gap.", "check_against_measurements": {"summary": "Barriers for holes were compared with 18 photoemission values from three groups, mostly of simple oxides on GaN. A change of insulator within one group's values was 0.63 eV off, against 1.03 eV for predicting no change, but among the metal oxides alone it was hardly better than predicting no change. Barriers for electrons failed the same check (1.6 eV off, no better than no change), and oxynitrides, the interface's own dipole and the other properties are unchecked.", "properties": {"barrier for holes": {"bar": "missed, with an error in a change of 0.63 eV, where 0.5 was allowed and predicting no change gives 1.03", "least_change_taken_as_resolved": "0.65 eV"}}, "failed": {"barrier for electrons": "an error in a change of 1.63 eV, against a bar of 0.50 and 1.60 for predicting no change"}}, "known_limit": "Against 12 measured cases on GaN and SiC, ten of this method's conduction edges were within about 0.8 eV, as often high as low. MgO's was about 3 eV too low, and that of an oxide of Al and Ti 1.5 eV too high. So a change in the barrier for electrons between insulators was no better than predicting none.", "caveats": ["By our own rule, a cell is partly crystallised if its cations' strongest Bragg peak is over half a perfect crystal's. Glassy ones have 0.15 to 0.4 of it, and some lie between.", "The hybrid's gaps of these glasses can miss those of real films by about 2 eV either way. Silica's is 9.9 eV against a measured 8.9 (Afanas'ev and Stesmans, 2000), and MgO's barriers on GaN are 2.3 eV for holes and 0.1 for electrons, against a measured 1.2 and 2.8 (Supardan and colleagues, 2019)."], "against_photoemission": "This very pair wasn't compared. In the check's Al₂O₃ on GaN, the insulator's conduction edge over the channel's valence edge is 0.13 eV above the median of 3 series of measurements (whose values span 0.8 eV), and the barrier for holes is within 0.1 eV of the median of 2 series of measurements (whose values span 0.8 eV). In the check's Al₀.₆₄Ti₀.₃₆O₁.₆₈ on GaN, the insulator's conduction edge over the channel's valence edge is 1.55 eV above one group's measured value, and the barrier for holes is 0.66 eV above one group's measured value. Nitrogen moves the valence edge, and this design may miss by another amount.", "quench_ps": 13.8, "partly_crystallised": false, "strongest_bragg_peak_of_the_cations": 0.243, "barriers_ev": {"electrons": 1.22, "holes": 1.117}, "r2scan_gap_at_one_k_point_ev": 1.645, "largest_force_left_ev_angstrom": 0.065, "structure_from_learned_potential": {"lattice_angstrom": [[9.567, 5.524, 0.0], [-9.567, 5.524, 0.0], [0.0, 0.0, 47.334]], "sites_fractional": [["Ga", 1.0, 0.5032, 0.5925], ["Ga", 0.1644, 0.8359, 0.5939], ["Ga", 0.9919, 0.0058, 0.5929], ["Ga", 0.1766, 0.3343, 0.5889], ["Ga", 0.3307, 0.6681, 0.591], ["Ga", 0.3264, 0.1778, 0.5893], ["Ga", 0.5012, 0.5044, 0.5913], ["Ga", 0.6576, 0.8331, 0.5939], ["Ga", 0.4933, 0.007, 0.5963], ["Ga", 0.666, 0.3407, 0.5928], ["Ga", 0.8338, 0.6727, 0.5924], ["Ga", 0.8299, 0.1711, 0.5943], ["N", 0.1642, 0.6701, 0.5793], ["N", 0.3268, 0.0064, 0.58], ["N", 0.1539, 0.1595, 0.5756], ["N", 0.3367, 0.5041, 0.5771], ["N", 0.4949, 0.841, 0.5798], ["N", 0.5006, 0.3376, 0.5787], ["N", 0.6664, 0.6725, 0.5784], ["N", 0.8244, 0.0011, 0.5805], ["N", 0.6626, 0.171, 0.5805], ["N", 0.8341, 0.5035, 0.5786], ["N", 0.0005, 0.8417, 0.5805], ["N", 0.005, 0.3365, 0.5803], ["Ga", 0.1661, 0.6671, 0.5379], ["Ga", 0.3328, 1.0, 0.5384], ["Ga", 0.1645, 0.1648, 0.5358], ["Ga", 0.3344, 0.5009, 0.5366], ["Ga", 0.5, 0.8353, 0.5385], ["Ga", 0.5012, 0.3344, 0.5373], ["Ga", 0.6671, 0.6681, 0.5378], ["Ga", 0.8318, 0.9999, 0.5386], ["Ga", 0.6654, 0.1666, 0.5389], ["Ga", 0.8333, 0.5004, 0.5378], ["Ga", 0.0006, 0.8349, 0.5385], ["Ga", 0.0, 0.3335, 0.5382], ["N", 0.0, 0.5, 0.5244], ["N", 0.1667, 0.8333, 0.5244], ["N", 0.0, 0.0, 0.5244], ["N", 0.1667, 0.3333, 0.5244], ["N", 0.3333, 0.6667, 0.5244], ["N", 0.3333, 0.1667, 0.5244], ["N", 0.5, 0.5, 0.5244], ["N", 0.6667, 0.8333, 0.5244], ["N", 0.5, 0.0, 0.5244], ["N", 0.6667, 0.3333, 0.5244], ["N", 0.8333, 0.6667, 0.5244], ["N", 0.8333, 0.1667, 0.5244], ["Ga", 0.0, 0.5, 0.483], ["Ga", 0.1667, 0.8333, 0.483], ["Ga", 0.0, 0.0, 0.483], ["Ga", 0.1667, 0.3333, 0.483], ["Ga", 0.3333, 0.6667, 0.483], ["Ga", 0.3333, 0.1667, 0.483], ["Ga", 0.5, 0.5, 0.483], ["Ga", 0.6667, 0.8333, 0.483], ["Ga", 0.5, 0.0, 0.483], ["Ga", 0.6667, 0.3333, 0.483], ["Ga", 0.8333, 0.6667, 0.483], ["Ga", 0.8333, 0.1667, 0.483], ["N", 0.1667, 0.6667, 0.4695], ["N", 0.3333, 1.0, 0.4695], ["N", 0.1667, 0.1667, 0.4695], ["N", 0.3333, 0.5, 0.4695], ["N", 0.5, 0.8333, 0.4695], ["N", 0.5, 0.3333, 0.4695], ["N", 0.6667, 0.6667, 0.4695], ["N", 0.8333, 1.0, 0.4695], ["N", 0.6667, 0.1667, 0.4695], ["N", 0.8333, 0.5, 0.4695], ["N", 0.0, 0.8333, 0.4695], ["N", 1.0, 0.3333, 0.4695], ["Ga", 0.1667, 0.6667, 0.4281], ["Ga", 0.3333, 1.0, 0.4281], ["Ga", 0.1667, 0.1667, 0.4281], ["Ga", 0.3333, 0.5, 0.4281], ["Ga", 0.5, 0.8333, 0.4281], ["Ga", 0.5, 0.3333, 0.4281], ["Ga", 0.6667, 0.6667, 0.4281], ["Ga", 0.8333, 1.0, 0.4281], ["Ga", 0.6667, 0.1667, 0.4281], ["Ga", 0.8333, 0.5, 0.4281], ["Ga", 0.0, 0.8333, 0.4281], ["Ga", 1.0, 0.3333, 0.4281], ["N", 0.0, 0.5, 0.4146], ["N", 0.1667, 0.8333, 0.4146], ["N", 0.0, 0.0, 0.4146], ["N", 0.1667, 0.3333, 0.4146], ["N", 0.3333, 0.6667, 0.4146], ["N", 0.3333, 0.1667, 0.4146], ["N", 0.5, 0.5, 0.4146], ["N", 0.6667, 0.8333, 0.4146], ["N", 0.5, 0.0, 0.4146], ["N", 0.6667, 0.3333, 0.4146], ["N", 0.8333, 0.6667, 0.4146], ["N", 0.8333, 0.1667, 0.4146], ["Ga", 0.0, 0.5, 0.3733], ["Ga", 0.1667, 0.8333, 0.3733], ["Ga", 0.0, 0.0, 0.3733], ["Ga", 0.1667, 0.3333, 0.3733], ["Ga", 0.3333, 0.6667, 0.3733], ["Ga", 0.3333, 0.1667, 0.3733], ["Ga", 0.5, 0.5, 0.3733], ["Ga", 0.6667, 0.8333, 0.3733], ["Ga", 0.5, 0.0, 0.3733], ["Ga", 0.6667, 0.3333, 0.3733], ["Ga", 0.8333, 0.6667, 0.3733], ["Ga", 0.8333, 0.1667, 0.3733], ["N", 0.1667, 0.6667, 0.3598], ["N", 0.3333, 1.0, 0.3598], ["N", 0.1667, 0.1667, 0.3598], ["N", 0.3333, 0.5, 0.3598], ["N", 0.5, 0.8333, 0.3598], ["N", 0.5, 0.3333, 0.3598], ["N", 0.6667, 0.6667, 0.3598], ["N", 0.8333, 1.0, 0.3598], ["N", 0.6667, 0.1667, 0.3598], ["N", 0.8333, 0.5, 0.3598], ["N", 0.0, 0.8333, 0.3598], ["N", 1.0, 0.3333, 0.3598], ["H", 0.3333, 1.0, 0.3382], ["H", 0.1667, 0.1667, 0.3382], ["H", 0.3333, 0.5, 0.3382], ["H", 0.5, 0.8333, 0.3382], ["H", 0.6667, 0.6667, 0.3382], ["H", 0.6667, 0.1667, 0.3382], ["H", 0.8333, 0.5, 0.3382], ["H", 0.0, 0.8333, 0.3382], ["H", 1.0, 0.3333, 0.3382], ["Ga", 0.0044, 0.501, 0.0011], ["Ga", 0.169, 0.8335, 0.9983], ["Ga", 0.0052, 0.0006, 0.0019], ["Ga", 0.1719, 0.3404, 0.9962], ["Ga", 0.3419, 0.6718, 0.9996], ["Ga", 0.335, 0.1624, 0.9975], ["Ga", 0.4991, 0.4986, 0.9985], ["Ga", 0.6749, 0.839, 0.0014], ["Ga", 0.5039, 0.0029, 0.9999], ["Ga", 0.6676, 0.3351, 0.9994], ["Ga", 0.8375, 0.6684, 0.0037], ["Ga", 0.8334, 0.17, 0.0015], ["N", 0.1717, 0.6685, 0.0128], ["N", 0.3354, 0.9986, 0.0135], ["N", 0.1723, 0.1722, 0.0116], ["N", 0.3357, 0.5018, 0.0135], ["N", 0.5077, 0.8393, 0.0142], ["N", 0.5009, 0.3325, 0.0128], ["N", 0.6671, 0.6674, 0.013], ["N", 0.8393, 0.006, 0.0143], ["N", 0.6672, 0.1699, 0.0136], ["N", 0.8341, 0.4976, 0.0144], ["N", 0.0055, 0.8344, 0.0153], ["N", 0.0037, 0.3333, 0.0134], ["Ga", 0.1678, 0.6677, 0.0543], ["Ga", 0.3333, 1.0, 0.0543], ["Ga", 0.1688, 0.169, 0.0537], ["Ga", 0.3332, 0.4998, 0.0542], ["Ga", 0.5004, 0.834, 0.055], ["Ga", 0.4998, 0.333, 0.0541], ["Ga", 0.6654, 0.666, 0.0548], ["Ga", 0.8342, 0.0009, 0.0553], ["Ga", 0.6662, 0.1671, 0.0549], ["Ga", 0.8331, 0.4985, 0.0553], ["Ga", 0.0019, 0.8338, 0.0556], ["Ga", 0.0017, 0.3335, 0.0546], ["N", 0.0, 0.5, 0.0684], ["N", 0.1667, 0.8333, 0.0684], ["N", 0.0, 0.0, 0.0684], ["N", 0.1667, 0.3333, 0.0684], ["N", 0.3333, 0.6667, 0.0684], ["N", 0.3333, 0.1667, 0.0684], ["N", 0.5, 0.5, 0.0684], ["N", 0.6667, 0.8333, 0.0684], ["N", 0.5, 0.0, 0.0684], ["N", 0.6667, 0.3333, 0.0684], ["N", 0.8333, 0.6667, 0.0684], ["N", 0.8333, 0.1667, 0.0684], ["Ga", 0.0, 0.5, 0.1097], ["Ga", 0.1667, 0.8333, 0.1097], ["Ga", 0.0, 0.0, 0.1097], ["Ga", 0.1667, 0.3333, 0.1097], ["Ga", 0.3333, 0.6667, 0.1097], ["Ga", 0.3333, 0.1667, 0.1097], ["Ga", 0.5, 0.5, 0.1097], ["Ga", 0.6667, 0.8333, 0.1097], ["Ga", 0.5, 0.0, 0.1097], ["Ga", 0.6667, 0.3333, 0.1097], ["Ga", 0.8333, 0.6667, 0.1097], ["Ga", 0.8333, 0.1667, 0.1097], ["N", 0.1667, 0.6667, 0.1233], ["N", 0.3333, 1.0, 0.1233], ["N", 0.1667, 0.1667, 0.1233], ["N", 0.3333, 0.5, 0.1233], ["N", 0.5, 0.8333, 0.1233], ["N", 0.5, 0.3333, 0.1233], ["N", 0.6667, 0.6667, 0.1233], ["N", 0.8333, 1.0, 0.1233], ["N", 0.6667, 0.1667, 0.1233], ["N", 0.8333, 0.5, 0.1233], ["N", 0.0, 0.8333, 0.1233], ["N", 1.0, 0.3333, 0.1233], ["Ga", 0.1667, 0.6667, 0.1646], ["Ga", 0.3333, 1.0, 0.1646], ["Ga", 0.1667, 0.1667, 0.1646], ["Ga", 0.3333, 0.5, 0.1646], ["Ga", 0.5, 0.8333, 0.1646], ["Ga", 0.5, 0.3333, 0.1646], ["Ga", 0.6667, 0.6667, 0.1646], ["Ga", 0.8333, 1.0, 0.1646], ["Ga", 0.6667, 0.1667, 0.1646], ["Ga", 0.8333, 0.5, 0.1646], ["Ga", 0.0, 0.8333, 0.1646], ["Ga", 1.0, 0.3333, 0.1646], ["N", 0.0, 0.5, 0.1781], ["N", 0.1667, 0.8333, 0.1781], ["N", 0.0, 0.0, 0.1781], ["N", 0.1667, 0.3333, 0.1781], ["N", 0.3333, 0.6667, 0.1781], ["N", 0.3333, 0.1667, 0.1781], ["N", 0.5, 0.5, 0.1781], ["N", 0.6667, 0.8333, 0.1781], ["N", 0.5, 0.0, 0.1781], ["N", 0.6667, 0.3333, 0.1781], ["N", 0.8333, 0.6667, 0.1781], ["N", 0.8333, 0.1667, 0.1781], ["Ga", 0.0, 0.5, 0.2195], ["Ga", 0.1667, 0.8333, 0.2195], ["Ga", 0.0, 0.0, 0.2195], ["Ga", 0.1667, 0.3333, 0.2195], ["Ga", 0.3333, 0.6667, 0.2195], ["Ga", 0.3333, 0.1667, 0.2195], ["Ga", 0.5, 0.5, 0.2195], ["Ga", 0.6667, 0.8333, 0.2195], ["Ga", 0.5, 0.0, 0.2195], ["Ga", 0.6667, 0.3333, 0.2195], ["Ga", 0.8333, 0.6667, 0.2195], ["Ga", 0.8333, 0.1667, 0.2195], ["N", 0.1667, 0.6667, 0.233], ["N", 0.3333, 1.0, 0.233], ["N", 0.1667, 0.1667, 0.233], ["N", 0.3333, 0.5, 0.233], ["N", 0.5, 0.8333, 0.233], ["N", 0.5, 0.3333, 0.233], ["N", 0.6667, 0.6667, 0.233], ["N", 0.8333, 1.0, 0.233], ["N", 0.6667, 0.1667, 0.233], ["N", 0.8333, 0.5, 0.233], ["N", 0.0, 0.8333, 0.233], ["N", 1.0, 0.3333, 0.233], ["H", 0.3333, 1.0, 0.2545], ["H", 0.1667, 0.1667, 0.2545], ["H", 0.3333, 0.5, 0.2545], ["H", 0.5, 0.8333, 0.2545], ["H", 0.6667, 0.6667, 0.2545], ["H", 0.6667, 0.1667, 0.2545], ["H", 0.8333, 0.5, 0.2545], ["H", 0.0, 0.8333, 0.2545], ["H", 1.0, 0.3333, 0.2545], ["Ge", 0.0522, 0.5153, 0.8435], ["O", 0.9782, 0.9551, 0.9644], ["O", 0.4024, 0.8783, 0.86], ["Ge", 0.3368, 0.9789, 0.9452], ["O", 0.5236, 0.5831, 0.7323], ["N", 0.2486, 0.0961, 0.6616], ["O", 0.3525, 0.923, 0.9093], ["Al", 0.0697, 0.6587, 0.6539], ["O", 0.6311, 0.1083, 0.8557], ["Ge", 0.4873, 0.3228, 0.9444], ["O", 0.9647, 0.731, 0.7808], ["Ge", 0.5297, 0.8488, 0.9469], ["Al", 0.5532, 0.7328, 0.8881], ["O", 0.656, 0.8695, 0.857], ["O", 0.1212, 0.7361, 0.737], ["N", 0.8241, 0.2031, 0.6331], ["Al", 0.7542, 0.9242, 0.784], ["O", 0.9452, 0.1194, 0.9243], ["O", 0.8374, 0.5652, 0.8694], ["Ge", 0.0375, 0.1783, 0.8931], ["N", 0.2622, 0.9122, 0.6908], ["Al", 0.5427, 0.5489, 0.8557], ["Al", 0.8218, 0.3588, 0.6463], ["O", 0.1824, 0.6309, 0.6787], ["O", 0.6238, 0.8139, 0.6325], ["O", 0.6933, 0.7436, 0.7762], ["Ge", 0.077, 0.0983, 0.7538], ["N", 0.8941, 0.1322, 0.6944], ["Al", 0.6766, 0.1129, 0.781], ["Ge", 0.2363, 0.5738, 0.7919], ["O", 0.5744, 0.4497, 0.7715], ["O", 0.6504, 0.8536, 0.7045], ["O", 0.4397, 0.6364, 0.8587], ["N", 0.5121, 0.001, 0.9583], ["O", 0.1045, 0.4854, 0.7672], ["O", 0.9165, 0.616, 0.9165], ["Al", 0.3098, 0.9692, 0.6532], ["Ge", 0.7935, 0.5269, 0.8329], ["Al", 0.9919, 0.3391, 0.944], ["Ge", 0.953, 0.3282, 0.7629], ["Al", 0.2431, 0.7887, 0.8815], ["O", 0.8885, 0.8339, 0.9197], ["O", 0.8902, 0.1185, 0.869], ["N", 0.1681, 0.3807, 0.9565], ["O", 0.2306, 0.9712, 0.7734], ["Al", 0.3544, 0.2453, 0.8816], ["O", 0.1693, 0.4831, 0.8244], ["Al", 0.5612, 0.941, 0.8395], ["Al", 0.8518, 0.7596, 0.7612], ["O", 0.5773, 0.1856, 0.7717], ["Al", 0.9417, 0.5034, 0.8919], ["N", 0.1251, 0.3034, 0.6658], ["N", 0.4209, 0.5937, 0.6792], ["O", 0.1712, 0.8153, 0.6336], ["N", 0.3585, 0.1501, 0.9573], ["O", 0.9553, 0.6387, 0.6802], ["Al", 0.6901, 0.5436, 0.6459], ["Ge", 0.4839, 0.6577, 0.6444], ["Al", 0.4937, 0.7012, 0.7115], ["O", 0.1346, 0.3547, 0.8909], ["O", 0.8625, 0.6631, 0.9654], ["O", 0.7017, 0.364, 0.8164], ["O", 0.4115, 0.2226, 0.8107], ["Ge", 0.1897, 0.1999, 0.6467], ["N", 0.3918, 0.6865, 0.9609], ["Ge", 0.9232, 0.1647, 0.6565], ["N", 0.4747, 0.4691, 0.9586], ["Al", 0.4754, 0.0448, 0.881], ["O", 0.3548, 0.0967, 0.8693], ["O", 0.9694, 0.5826, 0.8218], ["O", 0.4791, 0.3144, 0.9079], ["Ge", 0.3446, 0.5158, 0.9451], ["O", 0.1707, 0.4235, 0.7137], ["Al", 0.5328, 0.5833, 0.7705], ["O", 0.9182, 0.9437, 0.7599], ["O", 0.2892, 0.2964, 0.6177], ["Ge", 0.7082, 0.2192, 0.9377], ["Ge", 0.2325, 0.4972, 0.6802], ["Al", 0.2841, 0.5017, 0.877], ["O", 0.8644, 0.9784, 0.8137], ["O", 0.1077, 0.8242, 0.8801], ["O", 0.666, 0.578, 0.8292], ["O", 0.593, 0.8636, 0.9125], ["O", 0.8509, 0.2337, 0.7908], ["O", 0.4563, 0.022, 0.6328], ["Ge", 0.567, 0.3128, 0.7912], ["Ge", 0.0769, 0.2392, 0.7077], ["O", 0.144, 0.999, 0.8284], ["Ge", 0.7248, 0.2953, 0.7122], ["O", 0.8234, 0.3553, 0.6819], ["O", 0.1596, 0.1263, 0.8848], ["O", 0.6994, 0.8835, 0.9617], ["O", 0.5348, 0.5326, 0.6308], ["Al", 0.8496, 0.517, 0.9477], ["O", 0.8994, 0.3742, 0.8601], ["N", 0.8717, 0.3348, 0.9142], ["O", 0.0082, 0.2159, 0.7458], ["O", 0.8035, 0.6605, 0.7295], ["O", 0.3809, 0.3934, 0.8632], ["O", 0.8286, 0.1952, 0.9616], ["O", 0.6604, 0.6537, 0.8847], ["O", 0.3716, 0.7423, 0.7245], ["O", 0.3249, 0.6208, 0.6283], ["O", 0.6932, 0.5954, 0.682], ["Al", 0.8523, 0.7179, 0.8896], ["O", 0.6161, 0.9617, 0.8034], ["O", 0.9746, 0.4791, 0.9622], ["O", 0.1766, 0.1812, 0.783], ["N", 0.168, 0.1422, 0.7196], ["O", 0.8511, 0.3587, 0.7393], ["O", 0.8367, 0.6771, 0.6303], ["O", 0.6862, 0.3859, 0.6326], ["O", 0.9852, 0.5055, 0.6323], ["Al", 0.9946, 0.8148, 0.9471], ["Ge", 0.247, 0.0894, 0.8007], ["Ge", 0.8763, 0.7255, 0.6936], ["Al", 0.7829, 0.2116, 0.8781], ["Al", 0.1407, 0.9772, 0.8643], ["Ge", 0.2415, 0.7652, 0.7102], ["O", 0.7202, 0.0162, 0.7546], ["N", 0.1681, 0.8459, 0.958], ["Al", 0.6337, 0.5216, 0.7184], ["Ge", 0.1372, 0.7848, 0.773], ["O", 0.3942, 0.5852, 0.7864], ["N", 0.671, 0.3504, 0.9558], ["O", 0.6344, 0.1109, 0.7109], ["Ge", 0.1513, 0.9983, 0.6942], ["O", 0.3853, 0.575, 0.9089], ["O", 0.0087, 0.0886, 0.6316], ["O", 0.627, 0.1403, 0.9048], ["O", 0.6099, 0.357, 0.7152], ["N", 0.1435, 0.5934, 0.8768], ["Al", 0.8562, 0.9515, 0.94], ["N", 0.9642, 0.906, 0.6928], ["Ge", 0.8355, 0.9525, 0.849], ["O", 0.925, 0.8791, 0.865], ["O", 0.2414, 0.7365, 0.7931], ["Ge", 0.7295, 0.024, 0.7155]]}, "structure_after_r2scan": {"lattice_angstrom": [[9.567, 5.524, 0.0], [-9.567, 5.524, 0.0], [0.0, 0.0, 47.334]], "sites_fractional": [["Ga", 0.9995, 0.4999, 0.5926], ["Ga", 0.1643, 0.8321, 0.5944], ["Ga", 0.9917, 0.0029, 0.5932], ["Ga", 0.1761, 0.3311, 0.5894], ["Ga", 0.3303, 0.6651, 0.5914], ["Ga", 0.326, 0.1752, 0.5896], ["Ga", 0.5014, 0.5018, 0.5912], ["Ga", 0.6566, 0.8298, 0.5944], ["Ga", 0.4931, 0.0039, 0.5965], ["Ga", 0.6663, 0.3378, 0.5929], ["Ga", 0.8332, 0.6701, 0.5926], ["Ga", 0.8301, 0.1678, 0.5947], ["N", 0.164, 0.6671, 0.5794], ["N", 0.3264, 0.0039, 0.5804], ["N", 0.1537, 0.1574, 0.5757], ["N", 0.3361, 0.5007, 0.5773], ["N", 0.4944, 0.8381, 0.58], ["N", 0.5005, 0.335, 0.5788], ["N", 0.6661, 0.6703, 0.5784], ["N", 0.824, 0.9978, 0.5808], ["N", 0.6628, 0.1684, 0.5806], ["N", 0.8341, 0.5013, 0.5787], ["N", 0.0008, 0.839, 0.5807], ["N", 0.0047, 0.3337, 0.5804], ["Ga", 0.1661, 0.6667, 0.538], ["Ga", 0.3326, 0.9997, 0.5386], ["Ga", 0.1645, 0.1648, 0.5359], ["Ga", 0.3343, 0.5006, 0.5368], ["Ga", 0.5, 0.8349, 0.5387], ["Ga", 0.5012, 0.3341, 0.5374], ["Ga", 0.6671, 0.6681, 0.5378], ["Ga", 0.8317, 0.9994, 0.5387], ["Ga", 0.6655, 0.1663, 0.539], ["Ga", 0.8334, 0.5003, 0.5379], ["Ga", 0.0007, 0.8347, 0.5387], ["Ga", 0.0002, 0.3332, 0.5384], ["N", 0.0, 0.5, 0.5244], ["N", 0.1667, 0.8333, 0.5244], ["N", 0.0, 0.0, 0.5244], ["N", 0.1667, 0.3333, 0.5244], ["N", 0.3333, 0.6667, 0.5244], ["N", 0.3333, 0.1667, 0.5244], ["N", 0.5, 0.5, 0.5244], ["N", 0.6667, 0.8333, 0.5244], ["N", 0.5, 0.0, 0.5244], ["N", 0.6667, 0.3333, 0.5244], ["N", 0.8333, 0.6667, 0.5244], ["N", 0.8333, 0.1667, 0.5244], ["Ga", 0.0, 0.5, 0.483], ["Ga", 0.1667, 0.8333, 0.483], ["Ga", 0.0, 0.0, 0.483], ["Ga", 0.1667, 0.3333, 0.483], ["Ga", 0.3333, 0.6667, 0.483], ["Ga", 0.3333, 0.1667, 0.483], ["Ga", 0.5, 0.5, 0.483], ["Ga", 0.6667, 0.8333, 0.483], ["Ga", 0.5, 0.0, 0.483], ["Ga", 0.6667, 0.3333, 0.483], ["Ga", 0.8333, 0.6667, 0.483], ["Ga", 0.8333, 0.1667, 0.483], ["N", 0.1667, 0.6667, 0.4695], ["N", 0.3333, 1.0, 0.4695], ["N", 0.1667, 0.1667, 0.4695], ["N", 0.3333, 0.5, 0.4695], ["N", 0.5, 0.8333, 0.4695], ["N", 0.5, 0.3333, 0.4695], ["N", 0.6667, 0.6667, 0.4695], ["N", 0.8333, 1.0, 0.4695], ["N", 0.6667, 0.1667, 0.4695], ["N", 0.8333, 0.5, 0.4695], ["N", 0.0, 0.8333, 0.4695], ["N", 1.0, 0.3333, 0.4695], ["Ga", 0.1667, 0.6667, 0.4281], ["Ga", 0.3333, 1.0, 0.4281], ["Ga", 0.1667, 0.1667, 0.4281], ["Ga", 0.3333, 0.5, 0.4281], ["Ga", 0.5, 0.8333, 0.4281], ["Ga", 0.5, 0.3333, 0.4281], ["Ga", 0.6667, 0.6667, 0.4281], ["Ga", 0.8333, 1.0, 0.4281], ["Ga", 0.6667, 0.1667, 0.4281], ["Ga", 0.8333, 0.5, 0.4281], ["Ga", 0.0, 0.8333, 0.4281], ["Ga", 1.0, 0.3333, 0.4281], ["N", 0.0, 0.5, 0.4146], ["N", 0.1667, 0.8333, 0.4146], ["N", 0.0, 0.0, 0.4146], ["N", 0.1667, 0.3333, 0.4146], ["N", 0.3333, 0.6667, 0.4146], ["N", 0.3333, 0.1667, 0.4146], ["N", 0.5, 0.5, 0.4146], ["N", 0.6667, 0.8333, 0.4146], ["N", 0.5, 0.0, 0.4146], ["N", 0.6667, 0.3333, 0.4146], ["N", 0.8333, 0.6667, 0.4146], ["N", 0.8333, 0.1667, 0.4146], ["Ga", 0.0, 0.5, 0.3733], ["Ga", 0.1667, 0.8333, 0.3733], ["Ga", 0.0, 0.0, 0.3733], ["Ga", 0.1667, 0.3333, 0.3733], ["Ga", 0.3333, 0.6667, 0.3733], ["Ga", 0.3333, 0.1667, 0.3733], ["Ga", 0.5, 0.5, 0.3733], ["Ga", 0.6667, 0.8333, 0.3733], ["Ga", 0.5, 0.0, 0.3733], ["Ga", 0.6667, 0.3333, 0.3733], ["Ga", 0.8333, 0.6667, 0.3733], ["Ga", 0.8333, 0.1667, 0.3733], ["N", 0.1667, 0.6667, 0.3598], ["N", 0.3333, 1.0, 0.3598], ["N", 0.1667, 0.1667, 0.3598], ["N", 0.3333, 0.5, 0.3598], ["N", 0.5, 0.8333, 0.3598], ["N", 0.5, 0.3333, 0.3598], ["N", 0.6667, 0.6667, 0.3598], ["N", 0.8333, 1.0, 0.3598], ["N", 0.6667, 0.1667, 0.3598], ["N", 0.8333, 0.5, 0.3598], ["N", 0.0, 0.8333, 0.3598], ["N", 1.0, 0.3333, 0.3598], ["H", 0.3333, 1.0, 0.3382], ["H", 0.1667, 0.1667, 0.3382], ["H", 0.3333, 0.5, 0.3382], ["H", 0.5, 0.8333, 0.3382], ["H", 0.6667, 0.6667, 0.3382], ["H", 0.6667, 0.1667, 0.3382], ["H", 0.8333, 0.5, 0.3382], ["H", 0.0, 0.8333, 0.3382], ["H", 1.0, 0.3333, 0.3382], ["Ga", 0.0036, 0.4991, 0.001], ["Ga", 0.1686, 0.8319, 0.9986], ["Ga", 0.0042, 0.999, 0.002], ["Ga", 0.1713, 0.3387, 0.9964], ["Ga", 0.3414, 0.6693, 0.9995], ["Ga", 0.3346, 0.1599, 0.9975], ["Ga", 0.4983, 0.4959, 0.9985], ["Ga", 0.6745, 0.8371, 0.0015], ["Ga", 0.5035, 0.0002, 1.0], ["Ga", 0.667, 0.3326, 0.9994], ["Ga", 0.8373, 0.6669, 0.004], ["Ga", 0.8332, 0.168, 0.0015], ["N", 0.1712, 0.6663, 0.0128], ["N", 0.3356, 0.9969, 0.0136], ["N", 0.1721, 0.1702, 0.0116], ["N", 0.3356, 0.5, 0.0135], ["N", 0.5072, 0.8367, 0.0142], ["N", 0.5007, 0.3303, 0.0128], ["N", 0.6667, 0.6655, 0.013], ["N", 0.8388, 0.0044, 0.0143], ["N", 0.667, 0.168, 0.0136], ["N", 0.8336, 0.4957, 0.0144], ["N", 0.0052, 0.8332, 0.0154], ["N", 0.0033, 0.3318, 0.0134], ["Ga", 0.1677, 0.6673, 0.0543], ["Ga", 0.3333, 0.9998, 0.0544], ["Ga", 0.1687, 0.1688, 0.0537], ["Ga", 0.3331, 0.4996, 0.0542], ["Ga", 0.5003, 0.8338, 0.055], ["Ga", 0.4997, 0.3327, 0.0541], ["Ga", 0.6653, 0.6658, 0.0548], ["Ga", 0.8342, 0.0008, 0.0554], ["Ga", 0.6661, 0.1669, 0.0549], ["Ga", 0.833, 0.4982, 0.0553], ["Ga", 0.0019, 0.8338, 0.0557], ["Ga", 0.0016, 0.3332, 0.0546], ["N", 0.0, 0.5, 0.0684], ["N", 0.1667, 0.8333, 0.0684], ["N", 0.0, 0.0, 0.0684], ["N", 0.1667, 0.3333, 0.0684], ["N", 0.3333, 0.6667, 0.0684], ["N", 0.3333, 0.1667, 0.0684], ["N", 0.5, 0.5, 0.0684], ["N", 0.6667, 0.8333, 0.0684], ["N", 0.5, 0.0, 0.0684], ["N", 0.6667, 0.3333, 0.0684], ["N", 0.8333, 0.6667, 0.0684], ["N", 0.8333, 0.1667, 0.0684], ["Ga", 0.0, 0.5, 0.1097], ["Ga", 0.1667, 0.8333, 0.1097], ["Ga", 0.0, 0.0, 0.1097], ["Ga", 0.1667, 0.3333, 0.1097], ["Ga", 0.3333, 0.6667, 0.1097], ["Ga", 0.3333, 0.1667, 0.1097], ["Ga", 0.5, 0.5, 0.1097], ["Ga", 0.6667, 0.8333, 0.1097], ["Ga", 0.5, 0.0, 0.1097], ["Ga", 0.6667, 0.3333, 0.1097], ["Ga", 0.8333, 0.6667, 0.1097], ["Ga", 0.8333, 0.1667, 0.1097], ["N", 0.1667, 0.6667, 0.1233], ["N", 0.3333, 1.0, 0.1233], ["N", 0.1667, 0.1667, 0.1233], ["N", 0.3333, 0.5, 0.1233], ["N", 0.5, 0.8333, 0.1233], ["N", 0.5, 0.3333, 0.1233], ["N", 0.6667, 0.6667, 0.1233], ["N", 0.8333, 1.0, 0.1233], ["N", 0.6667, 0.1667, 0.1233], ["N", 0.8333, 0.5, 0.1233], ["N", 0.0, 0.8333, 0.1233], ["N", 1.0, 0.3333, 0.1233], ["Ga", 0.1667, 0.6667, 0.1646], ["Ga", 0.3333, 1.0, 0.1646], ["Ga", 0.1667, 0.1667, 0.1646], ["Ga", 0.3333, 0.5, 0.1646], ["Ga", 0.5, 0.8333, 0.1646], ["Ga", 0.5, 0.3333, 0.1646], ["Ga", 0.6667, 0.6667, 0.1646], ["Ga", 0.8333, 1.0, 0.1646], ["Ga", 0.6667, 0.1667, 0.1646], ["Ga", 0.8333, 0.5, 0.1646], ["Ga", 0.0, 0.8333, 0.1646], ["Ga", 1.0, 0.3333, 0.1646], ["N", 0.0, 0.5, 0.1781], ["N", 0.1667, 0.8333, 0.1781], ["N", 0.0, 0.0, 0.1781], ["N", 0.1667, 0.3333, 0.1781], ["N", 0.3333, 0.6667, 0.1781], ["N", 0.3333, 0.1667, 0.1781], ["N", 0.5, 0.5, 0.1781], ["N", 0.6667, 0.8333, 0.1781], ["N", 0.5, 0.0, 0.1781], ["N", 0.6667, 0.3333, 0.1781], ["N", 0.8333, 0.6667, 0.1781], ["N", 0.8333, 0.1667, 0.1781], ["Ga", 0.0, 0.5, 0.2195], ["Ga", 0.1667, 0.8333, 0.2195], ["Ga", 0.0, 0.0, 0.2195], ["Ga", 0.1667, 0.3333, 0.2195], ["Ga", 0.3333, 0.6667, 0.2195], ["Ga", 0.3333, 0.1667, 0.2195], ["Ga", 0.5, 0.5, 0.2195], ["Ga", 0.6667, 0.8333, 0.2195], ["Ga", 0.5, 0.0, 0.2195], ["Ga", 0.6667, 0.3333, 0.2195], ["Ga", 0.8333, 0.6667, 0.2195], ["Ga", 0.8333, 0.1667, 0.2195], ["N", 0.1667, 0.6667, 0.233], ["N", 0.3333, 1.0, 0.233], ["N", 0.1667, 0.1667, 0.233], ["N", 0.3333, 0.5, 0.233], ["N", 0.5, 0.8333, 0.233], ["N", 0.5, 0.3333, 0.233], ["N", 0.6667, 0.6667, 0.233], ["N", 0.8333, 1.0, 0.233], ["N", 0.6667, 0.1667, 0.233], ["N", 0.8333, 0.5, 0.233], ["N", 0.0, 0.8333, 0.233], ["N", 1.0, 0.3333, 0.233], ["H", 0.3333, 1.0, 0.2545], ["H", 0.1667, 0.1667, 0.2545], ["H", 0.3333, 0.5, 0.2545], ["H", 0.5, 0.8333, 0.2545], ["H", 0.6667, 0.6667, 0.2545], ["H", 0.6667, 0.1667, 0.2545], ["H", 0.8333, 0.5, 0.2545], ["H", 0.0, 0.8333, 0.2545], ["H", 1.0, 0.3333, 0.2545], ["Ge", 0.0506, 0.5044, 0.8438], ["O", 0.975, 0.9512, 0.9646], ["O", 0.3991, 0.8652, 0.8607], ["Ge", 0.3367, 0.9742, 0.9452], ["O", 0.5207, 0.5644, 0.7324], ["N", 0.2441, 0.082, 0.6625], ["O", 0.3535, 0.9135, 0.91], ["Al", 0.0727, 0.6492, 0.6544], ["O", 0.6281, 0.0932, 0.856], ["Ge", 0.4865, 0.3181, 0.9442], ["O", 0.9604, 0.711, 0.7805], ["Ge", 0.5286, 0.8438, 0.9468], ["Al", 0.5519, 0.7223, 0.8884], ["O", 0.6556, 0.859, 0.8579], ["O", 0.1191, 0.715, 0.7371], ["N", 0.8244, 0.1957, 0.6336], ["Al", 0.7516, 0.9046, 0.7842], ["O", 0.9435, 0.1094, 0.9236], ["O", 0.8382, 0.5575, 0.8687], ["Ge", 0.0362, 0.1701, 0.8925], ["N", 0.2608, 0.8976, 0.6911], ["Al", 0.5441, 0.5409, 0.8554], ["Al", 0.822, 0.3517, 0.6468], ["O", 0.179, 0.6153, 0.6796], ["O", 0.6214, 0.8069, 0.633], ["O", 0.6896, 0.7243, 0.776], ["Ge", 0.0736, 0.0799, 0.7546], ["N", 0.8939, 0.117, 0.6949], ["Al", 0.6717, 0.0922, 0.7814], ["Ge", 0.2341, 0.5555, 0.7927], ["O", 0.5675, 0.4285, 0.7727], ["O", 0.6504, 0.8369, 0.705], ["O", 0.4406, 0.6278, 0.8586], ["N", 0.5104, 0.9948, 0.9586], ["O", 0.0998, 0.4648, 0.7688], ["O", 0.9067, 0.6015, 0.9161], ["Al", 0.3096, 0.959, 0.6538], ["Ge", 0.7922, 0.5154, 0.8325], ["Al", 0.9913, 0.3356, 0.944], ["Ge", 0.948, 0.309, 0.7638], ["Al", 0.2397, 0.7781, 0.8825], ["O", 0.8858, 0.8244, 0.9201], ["O", 0.8895, 0.1094, 0.8684], ["N", 0.1667, 0.3769, 0.9566], ["O", 0.2267, 0.95, 0.7731], ["Al", 0.3533, 0.2357, 0.881], ["O", 0.1707, 0.4708, 0.826], ["Al", 0.5572, 0.9251, 0.84], ["Al", 0.8484, 0.7415, 0.7608], ["O", 0.5748, 0.1676, 0.7725], ["Al", 0.9383, 0.493, 0.8917], ["N", 0.1238, 0.291, 0.6667], ["N", 0.4187, 0.5807, 0.6793], ["O", 0.1715, 0.8057, 0.6339], ["N", 0.3595, 0.1456, 0.9575], ["O", 0.952, 0.6253, 0.6794], ["Al", 0.6881, 0.536, 0.6458], ["Ge", 0.4812, 0.6495, 0.6448], ["Al", 0.4934, 0.6854, 0.712], ["O", 0.1364, 0.3463, 0.8908], ["O", 0.8647, 0.6609, 0.9658], ["O", 0.6932, 0.3478, 0.8182], ["O", 0.4058, 0.1972, 0.8115], ["Ge", 0.1878, 0.1877, 0.6473], ["N", 0.3905, 0.6813, 0.9608], ["Ge", 0.922, 0.156, 0.6572], ["N", 0.4722, 0.4632, 0.9587], ["Al", 0.474, 0.0336, 0.8812], ["O", 0.3539, 0.0862, 0.87], ["O", 0.9664, 0.5656, 0.821], ["O", 0.4751, 0.309, 0.9079], ["Ge", 0.3432, 0.5106, 0.9448], ["O", 0.1714, 0.4084, 0.7149], ["Al", 0.5294, 0.5633, 0.7708], ["O", 0.9145, 0.9254, 0.7605], ["O", 0.2872, 0.2877, 0.6187], ["Ge", 0.7095, 0.2158, 0.9373], ["Ge", 0.2302, 0.4823, 0.6813], ["Al", 0.2856, 0.4904, 0.8762], ["O", 0.8616, 0.9613, 0.8138], ["O", 0.1061, 0.817, 0.8831], ["O", 0.6673, 0.5702, 0.8291], ["O", 0.5941, 0.855, 0.9127], ["O", 0.8449, 0.2141, 0.7915], ["O", 0.4561, 0.0139, 0.6332], ["Ge", 0.5614, 0.2923, 0.7922], ["Ge", 0.0755, 0.2237, 0.7089], ["O", 0.1429, 0.9677, 0.8287], ["Ge", 0.7237, 0.2789, 0.7124], ["O", 0.8232, 0.342, 0.6823], ["O", 0.1581, 0.1177, 0.8837], ["O", 0.6977, 0.8784, 0.9619], ["O", 0.5331, 0.5257, 0.6307], ["Al", 0.8467, 0.5134, 0.9481], ["O", 0.897, 0.3631, 0.8602], ["N", 0.871, 0.3245, 0.9139], ["O", 0.0052, 0.1983, 0.7467], ["O", 0.7997, 0.6395, 0.7296], ["O", 0.3813, 0.3847, 0.8627], ["O", 0.8283, 0.1903, 0.9617], ["O", 0.6592, 0.6432, 0.8849], ["O", 0.372, 0.7277, 0.7248], ["O", 0.3239, 0.617, 0.6286], ["O", 0.6904, 0.5815, 0.682], ["Al", 0.8511, 0.7074, 0.89], ["O", 0.6119, 0.9423, 0.8039], ["O", 0.9714, 0.474, 0.9622], ["O", 0.168, 0.1564, 0.7849], ["N", 0.1675, 0.1281, 0.7208], ["O", 0.8506, 0.3412, 0.7394], ["O", 0.8327, 0.672, 0.6303], ["O", 0.6868, 0.3795, 0.6327], ["O", 0.9848, 0.4979, 0.6323], ["Al", 0.9952, 0.8137, 0.9475], ["Ge", 0.2419, 0.0642, 0.8011], ["Ge", 0.8744, 0.7108, 0.694], ["Al", 0.7804, 0.2011, 0.8778], ["Al", 0.1357, 0.9633, 0.8649], ["Ge", 0.2421, 0.7514, 0.7106], ["O", 0.717, 0.9972, 0.7549], ["N", 0.1677, 0.8429, 0.9584], ["Al", 0.6304, 0.5039, 0.7178], ["Ge", 0.1328, 0.7636, 0.773], ["O", 0.3913, 0.5658, 0.7869], ["N", 0.6702, 0.3457, 0.9558], ["O", 0.6337, 0.0943, 0.7112], ["Ge", 0.1499, 0.9837, 0.6955], ["O", 0.3842, 0.5678, 0.9086], ["O", 0.0074, 0.0784, 0.6323], ["O", 0.6247, 0.1353, 0.9049], ["O", 0.6075, 0.3392, 0.7156], ["N", 0.1383, 0.5839, 0.8773], ["Al", 0.8525, 0.9433, 0.9396], ["N", 0.9634, 0.8908, 0.6962], ["Ge", 0.8337, 0.9412, 0.8492], ["O", 0.9242, 0.8703, 0.8658], ["O", 0.2382, 0.7178, 0.7935], ["Ge", 0.7292, 0.0075, 0.716]]}, "definitions": "The barrier for holes is the channel's valence edge less the insulator's, and that for electrons is the insulator's conduction edge less the channel's. By our own rule, the glass's valence edge passes over one filled level for every 20 anions, which in oxides usually puts it 0.2 to 0.7 eV under the highest, and with nitrogen can put it further. Its conduction edge passes over up to as many empty levels that are spread over fewer than ten atoms.", "run_times": ["r²SCAN and HSE06 on the channel's crystal (4 atoms): 11 s on 16 vCPUs (Intel Xeon).", "melt, quench and vibrations of the glass with PET-MAD, 6 runs (119 atoms): 2,036 to 2,453 s each on 4 vCPUs (AMD EPYC).", "r²SCAN relaxation of the glass in the DFT code, 6 runs (119 atoms): 156 to 549 s each on 16 vCPUs (AMD EPYC, Intel Xeon).", "levels of the glass in the DFT code, once with HSE06 and twice with dielectric-dependent PBE0, 6 runs (119 atoms): 254 to 769 s each on 16 vCPUs (AMD EPYC, Intel Xeon).", "melt and quench of the insulator on the channel with PET-MAD, 10 runs (306 atoms): 815 to 2,734 s each on 16 vCPUs (AMD EPYC, Intel Xeon).", "r²SCAN relaxation of the stack in the DFT code, 10 runs (396 atoms): 399 to 2,126 s each on 16 vCPUs (AMD EPYC, Intel Xeon)."]}